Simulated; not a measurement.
{"formula": "GeO2", "space_group": "C2", "property": "Bader charges", "method": {"name": "r²SCAN, with Bader's analysis of the density", "program": "our DFT code", "known_error": "In our tests on over 100 crystals, our DFT code's and VASP's mean charges of an element differed by 0.01 e in the median, and by about 0.3 e at most, in perchlorates, where our DFT code's match a calculation with all the electrons."}, "notes": ["A Bader charge is not an oxidation state: in a salt it's usually smaller, and in an alloy it also counts how the atoms share the space.", "Our own script averages the atoms' charges, and gives any maximum of the density on a bond between two like atoms of a non-metal or metalloid to those atoms.", "The remaining notes are on the crystal's structure and ground state.", "The gap in r²SCAN is typically 20 to 30% too narrow, by our tests."], "values": {"mean_charges_e": {"Ge": 2.55, "O": -1.28}, "mean_basin_volumes_Å3": {"Ge": 7.9, "O": 18.7}}, "structure": {"cell": {"a": 5.175, "b": 8.785, "c": 8.563, "beta": 93.3}, "sites": [["Ge", "4c", 0.042, 0, 0.1875], ["Ge", "4c", 0.0474, 0.6654, 0.3148], ["O", "2a", 0, 0.0759, 0], ["O", "2b", 0, 0.7378, 0.5], ["O", "4c", 0.0485, 0.809, 0.8172], ["O", "4c", 0.1283, 0.1138, 0.6871], ["O", "4c", 0.1356, 0.505, 0.7393]], "relaxed_in": "r²SCAN", "starting_structure": "a calculated one from the Alexandria database"}, "ground_state": {"method": "r²SCAN", "program": "our DFT code", "energy_above_hull_meV_per_atom": 82, "magnetic_order": "none"}, "notes_on_the_results": {"notes": ["The basins leave out 7% of the cell, where the density is under 0.001 electrons per bohr³.", "The remaining notes are on the crystal's structure and ground state.", "The crystal lies 82 meV per atom above another structure of this formula, one from the Materials Project in space group P4_2/mnm."]}, "run_times": {"this_property": ["Our DFT code, r²SCAN single point with Bader charges (12 atoms, 196 k-points): 24 s on 4 vCPUs (AMD EPYC)."]}}